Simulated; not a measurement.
{"formula": "TeO2", "space_group": "P-1", "property": "Bader charges", "method": {"name": "r²SCAN+rVV10, with Bader's analysis of the density", "program": "our DFT code", "known_error": "In our tests on over 100 crystals, our DFT code's and VASP's mean charges of an element differed by 0.01 e in the median, and by about 0.3 e at most, in perchlorates, where our DFT code's match a calculation with all the electrons."}, "notes": ["Sites are numbered by element in the order of the structure's list, and are given only where an element's atoms differ by 0.05 e or more.", "A Bader charge is not an oxidation state: in a salt it's usually smaller, and in an alloy it also counts how the atoms share the space.", "Our own script averages the atoms' charges, and gives any maximum of the density on a bond between two like atoms of a non-metal or metalloid to those atoms.", "The values leave out spin–orbit coupling.", "The remaining notes are on the crystal's structure and ground state.", "The gap in r²SCAN+rVV10 is typically 20 to 30% too narrow, by our tests."], "values": {"mean_charges_e": {"Te": 2.45, "O": -1.22}, "charges_of_unlike_sites_e": {"Te1": 2.41, "Te2": 2.47, "Te3": 2.46}, "mean_basin_volumes_Å3": {"Te": 16.8, "O": 14.2}}, "structure": {"cell": {"a": 5.586, "b": 6.968, "c": 7.85, "alpha": 107.04, "beta": 93.3, "gamma": 109.71}, "sites": [["Te", "2i", 0.034, 0.0363, 0.2492], ["Te", "2i", 0.2563, 0.6741, 0.9727], ["Te", "2i", 0.3824, 0.6327, 0.4132], ["O", "2i", 0.0251, 0.3487, 0.8869], ["O", "2i", 0.0905, 0.332, 0.2644], ["O", "2i", 0.2585, 0.0039, 0.0766], ["O", "2i", 0.2809, 0.0891, 0.4495], ["O", "2i", 0.382, 0.5144, 0.629], ["O", "2i", 0.4724, 0.6759, 0.1706]], "relaxed_in": "r²SCAN+rVV10", "starting_structure": "a calculated one from the Materials Project"}, "ground_state": {"method": "r²SCAN+rVV10", "program": "our DFT code", "energy_above_hull_meV_per_atom": 31, "magnetic_order": "none"}, "notes_on_the_results": {"notes": ["The remaining notes are on the crystal's structure and ground state.", "The crystal lies 31 meV per atom above another structure of this formula, a measured one (COD 1530871) in space group P4_32_12, whose strongest bonds, judged by their lengths, form a three-dimensional network."]}, "run_times": {"this_property": ["Our DFT code, r²SCAN+rVV10 single point with Bader charges (18 atoms, 140 k-points): 17 s on 16 vCPUs (AMD EPYC)."]}}